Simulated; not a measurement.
{"material": "P6₃/mmc Ti₃Al(0001) on P6₃/mmc AuSn(0001)", "family": "joints between two conductors", "design": {"substrate": "AuSn", "film": "Ti3Al", "fit": 1}, "method": "One abrupt interface between two stoichiometric slabs in vacuum, at 0 K, with the film strained to the substrate. Indices are on the axes of each space group's standard setting. Each crystal was relaxed beforehand in r²SCAN+rVV10 in VASP. The learned potential PET-MAD ranked its faces and endings, and with D3 chose the arrangement, and but for magnetic metals and some other magnets set the film's thinning and inner displacements and each slab's far face, which DFT holds as they are. r²SCAN+rVV10 in our DFT code (PAW, 480 eV, dipole correction) relaxed up to 6 Å on each side of the interface, and the same atoms of each slab alone, for up to three pairs of endings. The values are those of the pair with the highest work of separation less the cost of its two cuts, which is the potential's less what the bare slabs gain in DFT.", "check_against_measurements": {"summary": "The works were compared with published values for 30 pairs. The 6 pairs of solid elements, whose values rest on estimated surface energies, were 0.27 J/m² off (root mean square), but the 24 of a metal on a carbide, nitride or boride, mostly measured as liquid drops and then raised by 28% (the median by which the solid metals' calculated surface energies exceed their liquids' measured surface tensions), were 1.3 J/m² too high on average, and their differences hardly beat predicting none (1.15 against 1.26 J/m²). The work functions of 41 faces, nearly all of elements, were 0.31 eV off, and 0.11 eV too low on average. Works between other compounds, and the distance, are unchecked. About a fifth of the library was added after this comparison: most of its magnets, ordered alloys and semimetals, every crystal of over 24 atoms, and those with Pr, Nd or a noble gas.", "properties": {"work of separation": {"bar": "missed, with an error in a change of 1.18 J/m², against a bar of 0.45 and 1.44 for predicting no change", "least_change_taken_as_resolved": "1.45 J/m²"}, "contact potential": {"bar": "missed, with an error in a change of 0.41 eV, against a bar of 0.30 and 0.82 for predicting no change", "least_change_taken_as_resolved": "0.45 eV"}}}, "warnings": ["Nothing tests how far the two crystals would react in time, or whether this interface could be grown. Other faces, endings or oxygen contents can give very different values."], "caution": "Some of these results are doubtful; see the notes after them.", "substrate": {"formula": "AuSn", "space_group": "P6_3/mmc", "lattice_lengths_A": [4.334, 4.334, 5.586], "face": "(0001)", "cells_in_the_ending": 1, "outer_planes_before_relaxing": "Au, Sn at 1.4 Å, Au at 2.8 Å", "on_the_relaxed_bare_face": "each element's outermost atom lies at a depth of 0.0 Å for Sn and 0.3 Å for Au", "bare_work_function_eV": 4.61}, "film": {"formula": "Ti3Al", "space_group": "P6_3/mmc", "lattice_lengths_A": [5.74, 5.74, 4.624], "face": "(0001)", "cells_in_the_ending": 1, "outer_planes_before_relaxing": "Ti₃Al, Ti₃Al at 2.3 Å", "on_the_relaxed_bare_face": "each element's outermost atom lies at a depth of 0.0 Å for Al and 0.1 Å for Ti", "note": "The lattice lengths are the unstrained crystal's, and the bare levels the strained film's.", "bare_work_function_eV": 4.36}, "fit": "4 cells of Ti₃Al(0001) on 7 of AuSn(0001), with [2-1-10] along [5-4-10], in 113.9 Å² and 150 atoms; the film is strained by −0.1% and −0.1% in the plane and +0.2% along its normal", "values": {"work_of_separation_J_per_m2": 3.15, "shortest_distance_across_A": 2.48, "contact_potential_eV": -0.25}, "standard_errors": {}, "definitions": {"work_of_separation_J_per_m2": "The energy to part the interface into two relaxed slabs, with the film still strained.", "shortest_distance_across_A": "The shortest distance between an atom of the substrate and one of the film.", "contact_potential_eV": "The film's work function less the substrate's, on the bare faces that join."}, "search": ["the learned potential PET-MAD, with D3's dispersion, relaxed 32 placings of 2 pairs of endings, and has a work of separation of 3.15 J/m² for this one", "AuSn ends, before relaxing and in one cell of its face, in Au, Sn at 1.4 Å, Au at 2.8 Å", "Ti₃Al ends, before relaxing and in one cell of its face, in Ti₃Al, Ti₃Al at 2.3 Å"], "other_endings": ["in the same DFT with AuSn ending in Sn, Au at 1.4 Å, Sn at 2.8 Å, which ranks 0.49 J/m² behind: contact potential −0.03 eV and work of separation 2.68 J/m², with a bare work function of 4.38 eV for AuSn and Al–Au nearest across (its joined cell's furthest atom, of Au, moved 2.32 Å; less sure, for a rearranged joined cell)"], "bonding": "shortest distance across 2.48 Å (Al–Au, the film's atom first); contacts within 1.17 times their covalent radii and 0.7 Å of both atoms' shortest: Al–Au 2.6 per nm² at 2.48 Å, Ti–Au 15.8 per nm² at 2.66–2.92 Å, Ti–Sn 7.9 per nm² at 2.88–3.33 Å", "structure": {"cell_A": [[-2.167, 11.261, 0.0], [-8.669, -7.507, 0.0], [0.0, 0.0, 38.4]], "symbols": "Sn Au Sn Au Sn Au Sn Au Sn Au Sn Au Sn Au Sn Au Sn Au Sn Au Sn Au Sn Au Sn Au Sn Au Sn Au Sn Au Sn Au Sn Au Sn Au Sn Au Sn Au Sn Au Sn Au Sn Au Sn Au Sn Au Sn Au Sn Au Sn Au Sn Au Sn Au Sn Au Sn Au Sn Au Sn Au Ti Ti Ti Al Ti Ti Ti Al Ti Ti Ti Al Ti Ti Ti Al Ti Ti Ti Al Ti Ti Ti Al Ti Ti Ti Al Ti Ti Ti Al Ti Ti Ti Al Ti Ti Ti Al Ti Ti Ti Al Ti Ti Ti Al Ti Ti Ti Al Ti Ti Ti Al Ti Ti Ti Al Ti Ti Ti Al Ti Ti Ti Al Ti Ti Ti Al Ti Ti Ti Al Ti Ti Ti Al", "substrate_atoms": 70, "positions_from_the_learned_potential_A": [[-4.34, -2.5, 7.36], [-6.51, -3.75, 8.54], [-6.5, -1.25, 9.99], [-6.5, -3.75, 11.42], [-4.33, -2.5, 12.83], [-6.5, -3.75, 14.23], [-6.47, -1.27, 15.52], [-6.56, -3.68, 17.06], [-4.28, -2.39, 18.08], [-5.39, -4.46, 19.63], [-6.51, 1.25, 7.36], [-8.67, 0.0, 8.54], [-8.67, 2.5, 9.99], [-8.67, -0.0, 11.42], [-6.5, 1.25, 12.83], [-8.67, -0.0, 14.23], [-8.68, 2.5, 15.51], [-8.36, 0.08, 17.0], [-6.51, 1.21, 18.95], [-8.84, -0.18, 19.69], [-2.17, 1.25, 7.36], [-4.34, 0.0, 8.54], [-4.34, 2.5, 9.99], [-4.34, -0.0, 11.42], [-2.17, 1.25, 12.83], [-4.33, -0.0, 14.23], [-4.33, 2.53, 15.5], [-4.45, 0.25, 17.01], [-2.3, 1.94, 19.22], [-4.19, -0.15, 19.7], [-4.34, 5.0, 7.36], [-6.51, 3.75, 8.54], [-6.5, 6.26, 9.99], [-6.5, 3.75, 11.42], [-4.33, 5.0, 12.83], [-6.5, 3.75, 14.23], [-6.58, 6.22, 15.65], [-6.58, 3.53, 16.99], [-4.47, 5.02, 18.23], [-6.55, 3.89, 19.69], [-8.68, 5.0, 7.36], [-0.01, 0.0, 8.54], [-8.67, -5.0, 9.99], [-0.0, -0.0, 11.42], [-8.67, 5.0, 12.83], [0.0, 0.0, 14.23], [-8.67, -5.02, 15.77], [-10.73, 3.7, 17.07], [-9.3, 4.51, 19.25], [-1.12, -0.65, 19.63], [-8.68, -2.5, 7.36], [-2.17, 3.75, 8.54], [-2.17, 6.26, 9.99], [-2.17, 3.75, 11.42], [-8.67, -2.5, 12.83], [-2.17, 3.75, 14.23], [-2.08, 6.2, 15.67], [-2.24, 3.64, 17.07], [-7.93, -2.86, 19.26], [-2.09, 4.93, 19.62], [-2.17, 8.76, 7.36], [-4.34, 7.51, 8.54], [-2.17, -1.25, 9.99], [-4.34, 7.51, 11.42], [-2.17, 8.76, 12.83], [-4.33, 7.51, 14.23], [-2.16, -1.18, 15.65], [-4.33, 7.47, 16.9], [-2.09, 8.59, 18.16], [-4.4, 7.57, 19.67], [-5.86, 7.16, 30.94], [-3.82, 8.92, 30.94], [-3.31, 6.28, 30.94], [-4.33, -1.31, 31.04], [-2.72, -1.0, 28.71], [-4.86, -2.85, 28.71], [-5.39, -0.07, 28.71], [-4.32, 7.45, 28.66], [-5.92, 7.15, 26.37], [-3.79, 8.99, 26.37], [-3.27, 6.23, 26.37], [-4.33, -1.3, 26.37], [-2.71, -0.98, 24.08], [-4.85, -2.84, 24.06], [-5.39, -0.05, 24.06], [-4.32, 7.45, 24.07], [-5.92, 7.11, 21.83], [-3.81, 9.02, 21.84], [-3.24, 6.25, 21.78], [-4.33, -1.34, 21.88], [-4.78, 1.53, 30.94], [-2.74, 3.29, 30.94], [-2.23, 0.65, 30.94], [-5.41, 4.32, 31.04], [-3.81, 4.63, 28.71], [-5.94, 2.78, 28.71], [-6.47, 5.56, 28.71], [-3.24, 1.82, 28.66], [-4.83, 1.52, 26.37], [-2.71, 3.36, 26.37], [-2.18, 0.6, 26.37], [-5.41, 4.33, 26.37], [-3.81, 4.64, 24.05], [-5.95, 2.78, 24.06], [-6.49, 5.56, 24.08], [-3.26, 1.84, 24.05], [-4.89, 1.55, 21.72], [-2.7, 3.37, 21.79], [-2.25, 0.64, 21.78], [-5.39, 4.33, 21.87], [-10.19, 3.4, 30.94], [-8.16, 5.17, 30.94], [-7.65, 2.52, 30.94], [-8.67, -5.06, 31.04], [-7.06, -4.75, 28.71], [-0.52, 0.91, 28.71], [-1.06, 3.68, 28.71], [-8.66, 3.7, 28.66], [-10.25, 3.4, 26.37], [-8.13, 5.23, 26.37], [-7.6, 2.47, 26.37], [-8.66, -5.06, 26.37], [-7.07, -4.76, 24.03], [-0.53, 0.92, 24.02], [-1.04, 3.68, 24.02], [-8.66, 3.69, 24.06], [-10.28, 3.4, 21.81], [-8.13, 5.17, 21.78], [-7.61, 2.42, 21.73], [-8.66, -5.05, 21.71], [-9.11, -2.23, 30.94], [-7.07, -0.46, 30.94], [-6.56, -3.11, 30.94], [-9.75, 0.57, 31.04], [-8.14, 0.88, 28.71], [-1.61, 6.54, 28.71], [-2.14, 9.31, 28.71], [-7.58, -1.93, 28.66], [-9.17, -2.23, 26.37], [-7.04, -0.4, 26.37], [-6.52, -3.16, 26.37], [-9.74, 0.57, 26.37], [-8.13, 0.86, 24.06], [-1.61, 6.52, 24.07], [-2.13, 9.31, 24.07], [-7.56, -1.92, 24.05], [-9.11, -2.2, 21.78], [-6.99, -0.39, 21.72], [-6.5, -3.18, 21.81], [-9.76, 0.59, 21.87]], "relaxed_positions_A": [[-4.34, -2.5, 7.36], [-6.51, -3.75, 8.54], [-6.5, -1.25, 9.99], [-6.5, -3.75, 11.42], [-4.33, -2.5, 12.83], [-6.5, -3.75, 14.23], [-6.49, -1.25, 15.56], [-6.55, -3.69, 17.07], [-4.3, -2.39, 18.12], [-5.45, -4.47, 19.63], [-6.51, 1.25, 7.36], [-8.67, 0.0, 8.54], [-8.67, 2.5, 9.99], [-8.67, -0.0, 11.42], [-6.5, 1.25, 12.83], [-8.67, 0.0, 14.23], [-8.7, 2.53, 15.55], [-8.43, 0.07, 17.01], [-6.51, 1.22, 18.84], [-8.83, -0.16, 19.72], [-2.17, 1.25, 7.36], [-4.34, 0.0, 8.54], [-4.34, 2.5, 9.99], [-4.34, -0.0, 11.42], [-2.17, 1.25, 12.83], [-4.33, 0.0, 14.23], [-4.35, 2.55, 15.55], [-4.46, 0.24, 17.02], [-2.28, 1.92, 19.18], [-4.18, -0.12, 19.72], [-4.34, 5.0, 7.36], [-6.51, 3.75, 8.54], [-6.5, 6.26, 9.99], [-6.5, 3.75, 11.42], [-4.33, 5.0, 12.83], [-6.5, 3.75, 14.23], [-6.61, 6.21, 15.7], [-6.6, 3.58, 17.02], [-4.43, 5.05, 18.34], [-6.53, 3.89, 19.73], [-8.68, 5.0, 7.36], [-0.01, 0.0, 8.54], [-8.67, -5.0, 9.99], [-0.0, -0.0, 11.42], [-8.67, 5.0, 12.83], [0.0, 0.0, 14.23], [-8.7, -5.0, 15.83], [-10.79, 3.71, 17.08], [-9.26, 4.51, 19.21], [-1.09, -0.61, 19.62], [-8.68, -2.5, 7.36], [-2.17, 3.75, 8.54], [-2.17, 6.26, 9.99], [-2.17, 3.75, 11.42], [-8.67, -2.5, 12.83], [-2.17, 3.75, 14.23], [-2.1, 6.22, 15.68], [-2.25, 3.71, 17.07], [-7.9, -2.8, 19.26], [-2.01, 4.83, 19.63], [-2.17, 8.76, 7.36], [-4.34, 7.51, 8.54], [-2.17, -1.25, 9.99], [-4.34, 7.51, 11.42], [-2.17, 8.76, 12.83], [-4.33, 7.51, 14.23], [-2.18, -1.16, 15.69], [-4.34, 7.46, 16.9], [-2.12, 8.58, 18.22], [-4.45, 7.6, 19.64], [-5.86, 7.15, 30.93], [-3.83, 8.92, 30.93], [-3.32, 6.28, 30.93], [-4.33, -1.31, 31.03], [-2.72, -1.0, 28.7], [-4.86, -2.85, 28.7], [-5.39, -0.07, 28.7], [-4.33, 7.45, 28.65], [-5.92, 7.15, 26.36], [-3.8, 8.98, 26.36], [-3.27, 6.23, 26.36], [-4.33, -1.31, 26.36], [-2.71, -0.99, 24.05], [-4.85, -2.86, 24.03], [-5.39, -0.05, 24.04], [-4.32, 7.45, 24.05], [-5.92, 7.1, 21.8], [-3.81, 9.02, 21.8], [-3.24, 6.24, 21.73], [-4.33, -1.32, 21.89], [-4.78, 1.52, 30.93], [-2.74, 3.29, 30.93], [-2.23, 0.64, 30.93], [-5.42, 4.32, 31.03], [-3.81, 4.63, 28.7], [-5.94, 2.78, 28.7], [-6.48, 5.56, 28.7], [-3.24, 1.82, 28.65], [-4.84, 1.52, 26.36], [-2.71, 3.35, 26.36], [-2.18, 0.6, 26.36], [-5.41, 4.32, 26.36], [-3.8, 4.65, 24.02], [-5.96, 2.77, 24.05], [-6.51, 5.56, 24.05], [-3.26, 1.83, 24.05], [-4.89, 1.56, 21.73], [-2.72, 3.37, 21.78], [-2.26, 0.63, 21.78], [-5.41, 4.32, 21.9], [-10.2, 3.4, 30.93], [-8.16, 5.16, 30.93], [-7.65, 2.52, 30.93], [-8.67, -5.06, 31.03], [-7.06, -4.75, 28.7], [-0.53, 0.91, 28.7], [-1.06, 3.68, 28.7], [-8.66, 3.7, 28.65], [-10.25, 3.39, 26.36], [-8.13, 5.23, 26.36], [-7.6, 2.47, 26.36], [-8.66, -5.06, 26.36], [-7.07, -4.76, 23.99], [-0.53, 0.91, 23.98], [-1.06, 3.67, 23.99], [-8.66, 3.68, 24.05], [-10.27, 3.4, 21.77], [-8.14, 5.16, 21.78], [-7.62, 2.42, 21.73], [-8.66, -5.06, 21.69], [-9.11, -2.23, 30.93], [-7.08, -0.47, 30.93], [-6.57, -3.11, 30.93], [-9.75, 0.57, 31.03], [-8.14, 0.88, 28.7], [-1.61, 6.54, 28.7], [-2.14, 9.31, 28.7], [-7.58, -1.93, 28.65], [-9.17, -2.24, 26.36], [-7.05, -0.4, 26.36], [-6.52, -3.16, 26.36], [-9.75, 0.57, 26.36], [-8.12, 0.85, 24.04], [-1.63, 6.52, 24.04], [-2.14, 9.32, 24.03], [-7.56, -1.92, 24.06], [-9.11, -2.2, 21.8], [-6.99, -0.41, 21.71], [-6.5, -3.18, 21.79], [-9.74, 0.58, 21.89]], "largest_force_eV_per_A": 0.078}, "notes_on_the_results": {"warnings": ["The joined cell has rearranged, moving an atom of Au in AuSn by 1.3 Å, and another search could end elsewhere.", "Alone, the slab of AuSn has rearranged, moving an atom of Au by 2.9 Å. Its bare levels are that slab's, and the work is measured against it."]}, "run_times": ["structure search with the learned potential PET-MAD and D3 (150 atoms): 328 s on 16 vCPUs (AMD EPYC).", "r²SCAN+rVV10 relaxation of a slab in our DFT code, 5 runs (70 to 150 atoms): 76 to 820 s each on 16 vCPUs (AMD EPYC, Intel Xeon).", "r²SCAN+rVV10 single point of a slab in our DFT code, 2 runs (150 atoms): 247 to 370 s each on 60 vCPUs (AMD EPYC, Intel Xeon).", "r²SCAN+rVV10 single point of a slab in our DFT code, 3 runs (70 to 80 atoms): 78 to 357 s each on 16 vCPUs (AMD EPYC, Intel Xeon)."]}